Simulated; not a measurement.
{"formula": "Tl2Fe3S4", "space_group": "Ibam", "property": "surface energy and band edges", "of": {"face": "(1 0 1)", "termination": "S, with S at 0.95 Å beneath it as cut"}, "method": {"name": "r²SCAN on a slab, with HSE06 for the band edges that are marked so", "program": "The DFT code, and the DFT code, with its own PAW data, for the crystal's HSE06 gap without symmetry, and for the change in its valence band's top from a run with symmetry", "known_error": "Magnets with a gap are untested, and on ten faces of other crystals ionisation energies were on average 0.8 eV too low in r²SCAN and 0.4 eV off in HSE06, and up to 1.7 and 1.1 too low."}, "notes": ["The slab was started in the crystal's magnetic order, and no other was tried at the face.", "The band edges are the crystal's own, and leave out the face's states in the gap.", "The moments are sizes, for each element's outermost atoms, however deep those lie. Each is within a sphere whose radius is about 0.4 of its atom's shortest bond, so a change in that bond at the face changes the value by that alone.", "The cut isn't flat, but goes round some atoms.", "The slab's atoms weren't shaken in DFT, so any distortion that orders the orbitals at the face may have been missed. In our tests with a U on six faces whose ions have a choice of orbitals, shaking lowered two surface energies, by 12 and 23%.", "The slab is bare and stoichiometric. A learned potential (PET-OMat) chose its cut and starting positions, from which r²SCAN relaxed it, with its middle held. A reconstruction may have been missed.", "The remaining notes are on the crystal's structure and ground state.", "r²SCAN's large moments can open a gap in a chalcogenide or pnictide of Fe, Co or Ni that is really a metal, as FeSe is, though a real gap may also be over twice as wide.", "r²SCAN can choose the wrong magnetic order, or give one to a crystal that really has none."], "caution": "Some of these results are doubtful; see the notes after them.", "values": {"surface_energy_J_per_m2": 0.59, "ionisation_energy_eV": 4.28, "electron_affinity_eV": 3.88, "ionisation_energy_hse06_eV": 5.17, "electron_affinity_hse06_eV": 3.41, "gap_at_face_eV": 0.18, "empty_surface_states_below_conduction_bottom_eV": 0.23, "tensile_surface_stress_averaged_over_directions_N_per_m": 0.2, "outer_atoms_move_out_from_slab_middle_A": {"S": 0.1}, "moment_within_spheres_of_topmost_atoms_μB": {"Fe": {"least": 3.12, "greatest": 3.43}}, "their_moment_within_spheres_in_the_crystal_μB": {"Fe": 3.19}}, "structure": {"cell": {"a": 5.397, "b": 10.543, "c": 13.666}, "sites": [["Tl", "8j", 0.237, 0.3759, 0], ["Fe", "4a", 0, 0, 0.25], ["Fe", "8g", 0, 0.2584, 0.25], ["S", "16k", 0.2389, 0.1285, 0.1487]], "relaxed_in": "r²SCAN", "starting_structure": "a measured one from the Crystallography Open Database", "slab": {"atoms": 108, "thickness_A": 30.1, "surface_cell": {"a": 9.01, "b": 9.07, "gamma": 108.6}}}, "ground_state": {"method": "r²SCAN", "program": "dft", "energy_above_hull_meV_per_atom": 0, "magnetic_order": "antiferromagnetic"}, "notes_on_the_results": {"notes": ["Relaxing moves Tl atoms by up to 1.9 Å, so the values are of a face that has rearranged, and may no longer end as it was cut.", "The band edges in HSE06 rest on its gap for the crystal, of 1.76 eV. For the crystal, HSE06 was run without symmetry, from five starts, in each of which it was first converged with the atoms moved at random by about 0.03 Å in each coordinate. Only one of them reached the state that is given. That state lies 15 meV per atom below the one that HSE06 reaches from the usual start, with symmetry, on the same structure. Further starts, or a larger cell, might reach a lower state. The structure wasn't relaxed in HSE06's state, and any distortion would change the gap.", "In HSE06 the crystal and the slab may have their open shells in different states, so its band edges are less sure.", "The cut breaks 15.5 Tl–S (3.31 to 3.45 Å) and 5.2 Fe–S (2.29 Å) bonds per nm², besides 3.9 Tl–Tl (3.66 to 3.78 Å) and 2.6 Fe–Fe (2.82 Å) contacts, for the two new faces together.", "The values leave out spin–orbit coupling, which takes the crystal's gap from 0.40 to 0.40 eV, and can move both band edges.", "The remaining notes are on the crystal's structure and ground state.", "In its magnetic order, a distortion strains the crystal by up to 0.4% and shifts atoms by up to 0.09 Å, which is averaged out in the structure that is given.", "The ground state's band edges weren't searched for again with spin–orbit coupling, so its gap with that may be too wide."]}, "run_times": {"this_property": ["The learned potential PET-OMat, first guess at the structure, which DFT may not use (36 atoms): 10 s on 4 vCPUs (AMD EPYC).", "The learned potential PET-OMat, screening and relaxations of candidate slabs, 6 runs: from 17 s (at most 96 atoms) to 9.2 min (at most 183 atoms, 6 faces) on 16 vCPUs, summing to 18 min.", "r²SCAN single point, 16 runs (spin-polarised): from 14 s (36 atoms, 45 k-points) to 13 min (108 atoms, 16 k-points, cell with vacuum) on 16 vCPUs, summing to 86 min.", "r²SCAN single point, 3 runs (spin-polarised, cell with vacuum): from 13 min (180 atoms, 18 k-points) to 27 min (108 atoms, 36 k-points) on 32 vCPUs (Intel Xeon), summing to 57 min.", "r²SCAN relaxation in a fixed cell, 8 runs (spin-polarised, cell with vacuum): from 2.5 min (72 atoms, 9 k-points, 7 steps) to 30 min (108 atoms, 6 k-points, 13 steps) on 16 vCPUs, summing to 1.7 h.", "r²SCAN relaxation in a fixed cell, 2 runs (180 atoms, 8 k-points, spin-polarised, cell with vacuum): 9.1 min (8 steps) and 11 min (6 steps) on 32 vCPUs (Intel Xeon).", "r²SCAN single point with band energies, 4 runs (spin-polarised): from 11 s (36 atoms, 12 k-points, bands at 1 k-point) to 20 min (108 atoms, 8 k-points, bands at 14 k-points, cell with vacuum) on 16 vCPUs (Intel Xeon), summing to 37 min.", "HSE06 single point with band energies (36 atoms, 12 k-points, bands at 2 k-points, spin-polarised): 48 s on 32 vCPUs (AMD EPYC).", "HSE06 single point, 2 runs (72 atoms, 4 k-points, spin-polarised, cell with vacuum): 35 to 38 min each on 16 vCPUs (Intel Xeon).", "HSE06 single point, out of memory, 2 runs (108 atoms, 6 k-points, spin-polarised, cell with vacuum): 75 s to 2.1 min each on 16 vCPUs (Intel Xeon).", "HSE06 single point with band energies (36 atoms, 12 k-points, spin-polarised, from the usual start, bands at 2 k-points): 2.1 min on 16 vCPUs (Intel Xeon).", "HSE06 search for a lower state (36 atoms, 12 k-points, spin-polarised, without symmetry, with all 5 starts and their SCFs on moved atoms, bands at 6 k-points): 31 min on 16 vCPUs (Intel Xeon).", "Together these used 136 vCPU-hours.", "These runs were for 5 cuts of its faces together."]}}